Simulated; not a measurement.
{"material": "amorphous SiO₂/largely crystalline HfO₂ with an oxide layer of 75% Dy and 25% Al", "family": "dipole layers between amorphous silica and largely crystalline hafnia", "design": {"dopant": "Dy", "codopant": "Al", "share": 25}, "added_cations_1e14_per_cm2": {"Al": 1.81, "Dy": 5.44}, "method": "Learned potentials made this structure. NEP89 quenched the two films, and PET-MAD relaxed them, and then, with every mass set to 25 u, melted the middle of the stack at 5000 K, held it at 3200 K for 4.5 ps, cooled it to 1400 K in 9 ps and then to 100 K, and relaxed it. r²SCAN in our DFT code at 500 eV (PAW, Γ point, dipole correction) then relaxed it for up to 12 steps, towards 0.12 eV/Å. Atoms tagged 0 stayed where the potentials put them, and those tagged 2 moved as one body. The undoped stacks' and crystalline oxides' values were calculated beforehand in our DFT code, with the same PAW files. A threshold shift is the vacuum step of a blank, which is the same stack with a layer of HfO₂, less this stack's. The learned potential is poor for open 4f shells, so it melted Y in place of Dy, and only the DFT relaxation tells the two apart. There Dy is trivalent, with its 4f electrons held in the core, so their levels are left out of the gap.", "check_against_measurements": "This method missed its check: for six elements, differences between mean shifts were 0.32 V off, where 0.25 was allowed and predicting no change gives 0.44. That supports a large change's direction, and not its size. The other quantities are unchecked. Measured with Al alone, in other stacks: +40 mV for each 10¹⁴/cm² (Suarez-Segovia et al., IEEE Electron Device Letters), and +0.12 V for 0.56 nm of its oxide (Zheng et al., IEEE Transactions on Electron Devices, 2022). Measured with Dy alone, in other stacks: about −0.25 V from a 1 nm cap, of which an unknown share reached the interface (Van Elshocht et al., Journal of Vacuum Science and Technology B 27, 209, 2009).", "limits": "There is no silicon channel, gate metal or fixed charge, and the layer was put at the interface by hand. The potentials have no explicit long-range electrostatics. PET-MAD's energies favour large dipoles more than r²SCAN's do, so it probably exaggerates differences between layers. The slab's free faces can set its gap. The melt's height is fixed by an assumed volume for each oxide, which the added thickness mostly repeats.", "note": "This is one small glass. Its step scatters from glass to glass by 0.6 to 1.2 V, depending on the layer, so only the mean of many is a prediction. A state's shares are as our DFT code divides it among the atoms, and another division would give other shares.", "caution": "Some of these results are doubtful; see the notes after them.", "zero_of_the_shifts": "The blank only adds HfO₂ to HfO₂, which should shift nothing, yet its vacuum step lies 0.26 ± 0.05 V from that of the stack with no layer, for an unknown cause. So the zero of these shifts is unsure by about that much, and those from the blank were mostly more negative than the measured ones.", "threshold_shift_of_all_cells_V": {"mean": -0.287, "standard_error": 0.082, "cells": 128, "mean_from_the_stack_with_no_layer": -0.023}, "r2SCAN": {"vacuum_step_hafnia_less_silica_eV": -1.282, "slab_gap_eV": 3.614, "highest_filled_state_shares": {"O": 0.94, "Si": 0.01, "Hf": 0.0, "Al": 0.0, "Dy": 0.05}, "lowest_empty_state_shares": {"O": 0.4, "Si": 0.0, "Hf": 0.6, "Al": 0.0, "Dy": 0.0}, "threshold_shift_V": -0.302, "largest_force_left_eV_per_angstrom": 0.082, "dopants": {"Al": {"effective_coordination_number": 4.84, "oxygen_bond_angstrom": 1.844, "share_of_its_oxygens_on_Si": 0.1, "share_of_its_oxygens_on_Hf": 0.9}, "Dy": {"effective_coordination_number": 4.8, "oxygen_bond_angstrom": 2.259, "share_of_its_oxygens_on_Si": 0.52, "share_of_its_oxygens_on_Hf": 0.48}}, "Si_O_Si_bridges": 42, "oxygens_on_one_Si": 12, "O_O_bonds": 0}, "structure_from_the_learned_potentials": {"cell_angstrom": [10.5, 10.5, 29.0], "elements": "O O Si O O O O Si O O O Si O O O Si O Si Si O O O O O O O Si O Si Si O O O Si O O Si O Si O Si O O O O Si O O Si O Si O O O O Si O O Si O O Si Si O O Si Si O Si Si O O O Hf O Hf O Hf Hf Hf Hf Hf O O O O O Hf O O O O O O O Hf O Hf O Hf O Hf O O Hf O Hf O Hf O O O Hf O O O O Hf O O O O O Hf O Hf Hf O O O Hf O Hf O O O O Hf O Hf O O O O Al O O Dy O O O Al O Dy O O O O Dy Dy O Dy O Dy", "tags": "01110110011110011111010011011001010100000110011000001100011110110000110111122212122222121112121122212221112212111122212212121121121111112222212111111111111111111111", "positions_angstrom": [[8.967, 6.445, 8.368], [10.243, 3.077, 12.234], [1.355, 3.375, 12.206], [5.069, 6.854, 9.832], [9.405, 0.626, 8.254], [5.723, 7.53, 12.318], [9.288, 4.885, 10.51], [9.169, 3.607, 6.499], [5.308, 5.463, 5.54], [5.629, 3.638, 13.533], [7.1, 3.454, 16.155], [6.2, 6.784, 11.016], [3.812, 3.171, 16.002], [7.286, 8.563, 8.132], [1.901, 3.538, 7.781], [1.701, 8.131, 13.181], [8.76, 0.211, 10.901], [2.046, 4.339, 9.203], [9.793, 10.413, 9.671], [2.778, 9.443, 9.838], [4.008, 9.13, 7.621], [3.626, 4.712, 9.297], [6.119, 5.39, 7.973], [0.86, 5.498, 9.041], [6.199, 0.618, 11.32], [7.879, 2.72, 11.137], [3.455, 10.267, 8.616], [6.384, 5.136, 11.291], [2.116, 10.334, 11.01], [6.698, 5.622, 6.421], [3.082, 10.198, 5.459], [0.625, 2.725, 16.416], [2.336, 0.606, 7.792], [7.688, 1.195, 11.683], [7.866, 4.524, 6.074], [1.577, 9.565, 12.335], [9.377, 0.523, 6.627], [7.292, 7.122, 6.065], [1.704, 3.716, 6.178], [3.676, 7.601, 5.325], [1.979, 0.696, 6.198], [0.162, 7.688, 13.302], [1.584, 4.8, 13.079], [3.804, 6.419, 7.505], [4.608, 0.813, 9.139], [0.476, 1.113, 16.257], [5.018, 2.824, 11.002], [8.884, 2.026, 6.175], [8.414, 7.812, 9.042], [9.402, 3.874, 8.084], [4.685, 5.792, 8.696], [0.396, 0.261, 6.05], [1.732, 3.54, 10.604], [8.405, 4.572, 13.057], [2.661, 4.949, 5.616], [9.754, 5.168, 8.989], [0.123, 4.007, 5.817], [2.063, 2.275, 13.104], [5.342, 4.087, 11.978], [3.937, 4.885, 11.995], [7.62, 7.362, 10.399], [7.172, 8.71, 6.498], [8.893, 3.872, 11.692], [3.408, 0.768, 11.44], [8.358, 9.813, 6.129], [4.127, 9.036, 6.004], [3.829, 6.07, 5.922], [2.122, 2.226, 5.622], [3.033, 5.628, 13.057], [4.82, 1.254, 10.718], [5.762, 9.239, 5.832], [9.666, 8.805, 9.398], [7.279, 1.76, 19.881], [7.075, 3.196, 18.323], [2.413, 8.48, 14.581], [3.72, 9.506, 22.14], [0.218, 5.624, 23.62], [1.967, 1.669, 23.243], [5.666, 0.529, 19.613], [7.215, 4.262, 22.15], [5.469, 5.901, 19.422], [1.968, 6.921, 23.248], [8.958, 5.672, 21.668], [7.22, 8.069, 23.675], [8.956, 0.421, 21.657], [0.218, 8.067, 23.671], [5.377, 4.676, 17.699], [0.217, 4.258, 22.145], [0.227, 0.393, 17.724], [3.565, 7.078, 19.683], [2.429, 1.861, 18.64], [5.47, 8.391, 21.859], [9.007, 8.484, 18.011], [1.966, 5.671, 21.665], [7.294, 7.019, 19.388], [9.223, 7.688, 19.768], [7.215, 2.816, 23.672], [7.217, 9.507, 22.14], [8.964, 3.145, 21.856], [6.85, 8.584, 17.99], [8.967, 8.391, 21.856], [0.216, 9.506, 22.142], [7.212, 0.374, 23.614], [0.486, 4.337, 20.035], [8.947, 0.711, 19.438], [0.258, 1.557, 19.988], [8.963, 1.671, 23.242], [5.466, 3.145, 21.859], [1.723, 0.122, 19.44], [5.469, 5.673, 21.666], [3.696, 9.91, 20.046], [8.073, 8.544, 13.516], [0.527, 2.986, 18.624], [2.392, 9.177, 18.023], [3.719, 0.372, 23.613], [1.969, 3.142, 21.853], [0.218, 2.815, 23.666], [1.444, 8.609, 16.285], [5.465, 0.422, 21.655], [3.718, 8.066, 23.67], [9.055, 2.71, 18.32], [1.968, 8.392, 21.856], [7.281, 9.646, 19.99], [5.469, 6.92, 23.253], [5.223, 9.796, 18.131], [5.536, 4.619, 15.339], [5.465, 1.667, 23.243], [10.098, 8.936, 15.607], [3.798, 4.455, 19.892], [0.209, 0.374, 23.613], [3.755, 3.323, 18.002], [9.552, 0.876, 15.45], [1.988, 5.786, 19.553], [6.919, 4.432, 19.853], [10.457, 9.516, 20.045], [1.992, 4.454, 17.928], [7.214, 5.625, 23.63], [8.966, 6.922, 23.252], [3.714, 2.814, 23.672], [3.718, 4.258, 22.147], [1.964, 0.419, 21.66], [1.515, 6.738, 16.636], [3.717, 5.624, 23.622], [5.201, 7.381, 17.942], [8.843, 9.731, 16.584], [3.595, 5.532, 14.579], [4.862, 10.36, 14.335], [8.788, 3.054, 14.81], [6.596, 6.187, 14.949], [7.917, 0.238, 17.74], [5.295, 2.098, 18.422], [3.942, 8.561, 18.692], [0.396, 6.876, 19.42], [8.797, 6.508, 14.141], [8.158, 1.162, 13.222], [0.733, 0.398, 10.312], [2.672, 7.081, 12.446], [1.756, 0.399, 15.604], [1.51, 4.847, 15.68], [3.485, 1.344, 14.508], [7.323, 8.833, 16.088], [5.995, 8.551, 14.206], [9.876, 4.919, 15.266], [9.603, 9.86, 13.502]]}, "structure_after_r2SCAN": {"cell_angstrom": [10.5, 10.5, 29.0], "elements": "O O Si O O O O Si O O O Si O O O Si O Si Si O O O O O O O Si O Si Si O O O Si O O Si O Si O Si O O O O Si O O Si O Si O O O O Si O O Si O O Si Si O O Si Si O Si Si O O O Hf O Hf O Hf Hf Hf Hf Hf O O O O O Hf O O O O O O O Hf O Hf O Hf O Hf O O Hf O Hf O Hf O O O Hf O O O O Hf O O O O O Hf O Hf Hf O O O Hf O Hf O O O O Hf O Hf O O O O Al O O Dy O O O Al O Dy O O O O Dy Dy O Dy O Dy", "tags": "01110110011110011111010011011001010100000110011000001100011110110000110111122212122222121112121122212221112212111122212212121121121111112222212111111111111111111111", "positions_angstrom": [[8.967, 6.445, 8.368], [10.133, 3.126, 12.184], [1.242, 3.387, 12.123], [5.04, 6.927, 9.756], [9.405, 0.626, 8.254], [5.589, 7.502, 12.228], [9.258, 4.95, 10.502], [9.169, 3.607, 6.499], [5.308, 5.463, 5.54], [5.496, 3.727, 13.418], [6.926, 3.621, 15.942], [6.153, 6.809, 10.938], [3.556, 3.332, 15.766], [7.286, 8.563, 8.132], [1.901, 3.538, 7.781], [1.454, 8.103, 12.987], [8.721, 0.26, 10.884], [2.042, 4.347, 9.184], [9.77, 10.425, 9.668], [2.754, 9.466, 9.842], [4.008, 9.13, 7.621], [3.624, 4.709, 9.28], [6.119, 5.39, 7.973], [0.86, 5.498, 9.041], [6.15, 0.662, 11.289], [7.818, 2.783, 10.985], [3.455, 10.267, 8.616], [6.311, 5.158, 11.172], [2.086, 10.372, 11.0], [6.698, 5.622, 6.421], [3.082, 10.198, 5.459], [0.371, 2.789, 16.004], [2.336, 0.606, 7.792], [7.622, 1.288, 11.595], [7.866, 4.524, 6.074], [1.541, 9.618, 12.33], [9.377, 0.523, 6.627], [7.292, 7.122, 6.065], [1.704, 3.716, 6.178], [3.676, 7.601, 5.325], [1.979, 0.696, 6.198], [-0.105, 7.748, 12.956], [1.511, 4.81, 12.978], [3.804, 6.419, 7.505], [4.608, 0.813, 9.139], [0.273, 1.163, 15.982], [4.953, 2.865, 10.919], [8.884, 2.026, 6.175], [8.414, 7.812, 9.042], [9.402, 3.874, 8.084], [4.685, 5.792, 8.696], [0.396, 0.261, 6.05], [1.678, 3.522, 10.549], [8.272, 4.612, 12.99], [2.661, 4.949, 5.616], [9.754, 5.168, 8.989], [0.123, 4.007, 5.817], [1.909, 2.245, 12.981], [5.24, 4.146, 11.87], [3.844, 4.956, 11.855], [7.598, 7.379, 10.396], [7.172, 8.71, 6.498], [8.794, 3.919, 11.635], [3.365, 0.818, 11.415], [8.358, 9.813, 6.129], [4.127, 9.036, 6.004], [3.829, 6.07, 5.922], [2.122, 2.226, 5.622], [2.92, 5.707, 12.885], [4.772, 1.29, 10.695], [5.762, 9.239, 5.832], [9.649, 8.815, 9.427], [7.028, 1.959, 19.558], [6.824, 3.402, 18.068], [2.031, 8.169, 14.502], [3.418, 9.768, 21.814], [-0.083, 5.887, 23.294], [1.665, 1.931, 22.917], [5.404, 0.725, 19.298], [6.914, 4.524, 21.824], [5.161, 6.125, 19.114], [1.667, 7.184, 22.922], [8.656, 5.934, 21.342], [6.918, 8.332, 23.349], [8.654, 0.683, 21.331], [-0.084, 8.33, 23.345], [5.123, 4.867, 17.399], [-0.084, 4.521, 21.819], [0.004, 0.537, 17.474], [3.293, 7.302, 19.384], [2.178, 2.025, 18.351], [5.169, 8.654, 21.533], [8.74, 8.621, 17.746], [1.665, 5.933, 21.339], [6.964, 7.222, 19.112], [8.891, 7.877, 19.537], [6.914, 3.079, 23.346], [6.916, 9.77, 21.814], [8.663, 3.408, 21.53], [6.583, 8.77, 17.702], [8.665, 8.654, 21.53], [-0.085, 9.769, 21.816], [6.91, 0.637, 23.288], [0.21, 4.577, 19.658], [8.693, 0.897, 19.123], [-0.02, 1.782, 19.689], [8.662, 1.933, 22.916], [5.164, 3.407, 21.533], [1.456, 0.326, 19.168], [5.167, 5.936, 21.34], [3.443, 10.135, 19.736], [7.865, 8.691, 13.313], [0.25, 3.169, 18.321], [2.137, 9.396, 17.767], [3.418, 0.634, 23.287], [1.668, 3.404, 21.527], [-0.084, 3.077, 23.34], [1.15, 8.647, 16.169], [5.163, 0.684, 21.329], [3.416, 8.328, 23.344], [8.801, 2.888, 17.94], [1.666, 8.654, 21.53], [6.998, 9.853, 19.68], [5.168, 7.183, 22.927], [4.958, 9.994, 17.819], [5.36, 4.776, 15.171], [5.164, 1.93, 22.917], [9.844, 8.875, 15.386], [3.493, 4.697, 19.546], [-0.092, 0.636, 23.287], [3.5, 3.491, 17.761], [9.342, 0.838, 15.237], [1.671, 6.065, 19.065], [6.634, 4.659, 19.569], [10.14, 9.759, 19.736], [1.714, 4.513, 17.595], [6.913, 5.887, 23.304], [8.665, 7.184, 22.926], [3.413, 3.076, 23.346], [3.416, 4.52, 21.821], [1.663, 0.681, 21.334], [1.384, 6.842, 16.919], [3.416, 5.886, 23.296], [4.909, 7.585, 17.613], [8.612, 9.838, 16.3], [3.47, 5.71, 14.409], [4.573, 10.367, 14.177], [8.701, 3.184, 14.75], [6.441, 6.328, 14.784], [7.674, 0.369, 17.438], [5.055, 2.284, 18.114], [3.684, 8.771, 18.396], [0.107, 7.149, 19.374], [8.578, 6.651, 13.977], [8.064, 1.318, 13.129], [0.698, 0.42, 10.305], [2.46, 7.107, 12.219], [1.52, 0.359, 15.36], [1.373, 5.05, 15.491], [3.296, 1.423, 14.423], [7.099, 8.962, 15.816], [5.793, 8.637, 14.024], [9.763, 5.163, 15.153], [9.436, 9.946, 13.272]]}, "notes_on_the_results": {"known_limit": "Where our DFT code holds a lanthanide's 4f shell in the core, it uses pslibrary's PAW files with an added f projector. That projector was set by agreement with VASP, so a repeat in VASP isn't wholly independent. "}, "run_times": ["melt and quench of 2 cells with the learned potential PET-MAD, 64 runs (164 atoms): 2,226 to 5,604 s each on 4 vCPUs (AMD EPYC, Intel Xeon).", "r²SCAN relaxation in our DFT code, 128 runs (164 atoms): 126 to 999 s each on 16 vCPUs (AMD EPYC, Intel Xeon).", "HSE06 single point in our DFT code, 4 runs (164 atoms): 630 to 1,630 s each on 16 vCPUs (AMD EPYC, Intel Xeon)."]}